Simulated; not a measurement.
{"formula": "SrBiO3", "space_group": "C2/c", "property": "point defect", "of": {"defect": "F on O's site", "site": ["O", "8f", 0.0786, 0.2313, 0.0647]}, "method": {"name": "r²SCAN supercell at one k-point, searched from several starting structures in PBEsol, corrected for its size, and set against HSE06's band edges", "program": "VASP 6.6.1, with our DFT code for the band edges and the permittivity, and pydefect 0.10.1 for the correction"}, "notes": ["Only the nearest neighbours are listed, so longer bonds may be left out."], "caution": "Some of these results are doubtful; see the notes after them.", "values": {"host_band_gap_eV": 1.38, "stable_charges": [1, -1], "further_charges_may_be_stable": true, "transition_levels": [{"charges": "+1/-1", "above_valence_band_eV": 1.1, "below_conduction_band_eV": 0.29}], "formation_energy_with_fermi_level_at_valence_band_top_eV": {"+1": 0.14, "-1": 2.34}, "formation_energy_with_fermi_level_in_mid_gap_eV": 0.83, "growth_for_these_energies": {"chemical_potentials_from_elements_at_0_K_eV": {"F": -3.6, "O": -0.7}, "in_equilibrium_with": ["the phases into which the crystal would decompose, in its place", "solid Sr₄Bi₂O₉ (structure by analogy)", "solid SrBi₂O₄ from the Materials Project", "solid Sr₂Bi₂O₇ (structure by analogy)", "solid SrF₂ from the Materials Project"]}}, "structure": {"cell": {"a": 10.582, "b": 6.047, "c": 10.328, "beta": 109.21}, "sites": [["Sr", "8f", 0.1371, 0.2038, 0.6311], ["Bi", "4c", 0.25, 0.25, 0], ["Bi", "4e", 0, 0.276, 0.25], ["O", "8f", 0.0786, 0.2313, 0.0647], ["O", "8f", 0.1523, 0.4587, 0.8309], ["O", "8f", 0.1759, 0.027, 0.3736]], "relaxed_in": "r²SCAN", "starting_structure": "a calculated one from the Alexandria database"}, "ground_state": {"method": "r²SCAN", "program": "our DFT code", "energy_above_hull_meV_per_atom": 14, "magnetic_order": "none"}, "notes_on_the_results": {"notes": ["Charges from +1 to −1 were calculated, in a supercell of 60 atoms whose images lie 10.3 Å apart. There, at one mean-value k-point, away from Γ, VASP relaxed 13 defect structures with PBEsol, and then, with r²SCAN, the best at each charge that the defect held. A relaxation stops, often at its first step in the second functional, once it is predicted to gain under 4 meV more in the first or 8 meV in the second, and that gain is counted. One that runs out of steps may have up to 50 meV left. The size correction (after Kumagai and Oba) uses a static permittivity of 23 to 31 by axis. Of three sites it is on the one that is lowest at a charge of +1, by 0.10 and 0.17 eV in PBEsol. Its other charges were started only there, and on another site its levels may differ.", "Aligned by the mean electrostatic potential, HSE06's valence-band top lies 0.37 eV below r²SCAN's, and its conduction-band bottom 0.12 eV above r²SCAN's, whose gap is 0.89 eV with the supercell's settings. These values leave out spin–orbit coupling, which narrows the ground state's gap by 0.07 eV. Unless it is said below, a deep level stays put while those edges move, so its depth changes by that edge's shift.", "The level (+1/−1) is where those two charges cross, but the charge 0 may be stable between them, since not every starting structure settled in the search for a distortion that traps its electron. The charge of −1 may not be stable at all, since the state at a charge of 0 may lie lower.", "At a charge of +1, it has 2 Bi at 2.31 to 2.54 Å and 1 Sr at 2.47 Å, where O had 2 Bi at 2.13 to 2.34 Å and 1 Sr at 2.51 Å. At a charge of −1, it has 2 Sr at 2.39 to 2.64 Å and 2 Bi at 2.42 to 2.50 Å, where O had 2 Bi at 2.13 to 2.34 Å and 2 Sr at 2.51 to 2.74 Å, and lies 0.4 Å off the site.", "By these energies the crystal can't form from O₂ at 1000 K and 1 bar (−1.10 eV for O), so, of the growths that its competing phases allow, the one that needs the least of that gas is taken, whether or not it is the best. These energies put the crystal 11 meV per atom above its competing phases of other formulas, which is within the functional's error, so it is taken as level with them, which narrows the chemical potentials' range or fixes them.", "Not every starting structure settled in the search for a distortion that traps an electron at a charge of +1, so a lower state at a charge of 0 may have been missed.", "These further numbers aren't settled. A state at a charge of 0 isn't counted, since a carrier might trap itself more deeply. If it is counted, then by r²SCAN's own states, at +1, 0 and −1, the metastable (+1/0) lies 0.19 eV below the conduction-band bottom.", "The remaining notes are on the crystal's structure and ground state.", "The crystal lies 14 meV per atom above another structure of this formula, a measured one (COD 1008815) in space group P2_1/c.", "At its size, the gap in r²SCAN is typically 20 to 40% too narrow, by our tests, and can be under half the real one."], "on_the_method": {"known_error": "Twenty donors' levels were 0.15 eV from measured ones on average, but the seven deeper than 0.1 eV were 0.4 off and the worst 1.4; formation energies were 0.5 eV off for Schottky and Frenkel pairs, nearly all in halides, and a like calculation of neutral oxygen vacancies was 0.8 eV off."}}, "run_times": {"this_property": ["Our DFT code, r²SCAN single point (20 atoms, 32 k-points): 10 s on 4 vCPUs (AMD EPYC).", "Our DFT code, HSE06 single point with band energies (20 atoms, 64 k-points, bands at 2 k-points): 3.6 min on 16 vCPUs (Intel Xeon).", "Our DFT code, r²SCAN single point with band energies (20 atoms, 64 k-points, bands at 4 k-points): 13 s on 4 vCPUs (AMD EPYC).", "Our DFT code, r²SCAN DFPT Γ-point phonons, permittivity and Born charges with their ground state (20 atoms, 72 k-points, further k-points of its own for the field's response): 2.0 min on 16 vCPUs (AMD EPYC).", "pydefect, finite-size charge corrections, 12 runs: 2 to 3 s each on 4 vCPUs, summing to 26 s.", "Its runs, timed or not, include those on the perfect crystal, and any on an element, but not those behind its hull of competing phases."]}}